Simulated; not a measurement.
{"step": "Ru(cymene)* → Ru(cyclo[C(C(CH3)2)CHCHC(CH3)CHCH])* + H*", "abbreviations": {"cymene": "p-cymene, C10H14"}, "face": "Ru(10-11)", "about": "Part of a network of reactions for the thermal atomic layer deposition of Ru on itself. The slab was cut from the crystal at rev-vdW-DF2's lattice (a = 2.711, c = 4.276 Å), and is 6.5 Å thick, with its lowest 50% of atoms held. In rev-vdW-DF2 its surface energy is 10% above that of the lowest face that was tried, (0001). In rev-vdW-DF2's tests of this slab with Cl, CO and an adatom, a finer k-mesh than the energies' moved an energy of adsorption by up to 0.02 eV (1.0%), a wider cell (where the site was the same) by 0.008 eV (0.4%), and more held layers by 0.09 eV (4.8%), where the percentages are of those energies' mean size.", "method": "Plane-wave PAW DFT in our DFT code. rev-vdW-DF2 made the structures and vibrations, from starts that learned potentials proposed, and r²SCAN+rVV10, optB88-vdW and RPBE are single points on those structures. optB88-vdW is close kin to rev-vdW-DF2, so their agreement shows little, and RPBE has no dispersion, so it binds large fragments too weakly. A star marks what is adsorbed. Each fragment is alone in its cell on a clean face, where a film that grows is crowded and rough. Energies are electronic, with no zero-point energy unless they say so. The slab is Ru96, with its lowest 48 atoms held, in a cell of 1.59 nm² by 25 Å, with a dipole correction. Its k-mesh is 2×2 shifted for structures and 2×2 shifted for energies, which are extrapolated from a Gaussian smearing of 0.2 eV. Each energy had a search for lower electronic states. rev-vdW-DF2's also tested for a magnet, and the other methods have spin only where it found one. Wavenumbers are with the slab held still, so by the reduced mass the stretch of a bond to one of its atoms is too low, by up to about half where that atom is much the lighter. Reactants and products are each at their lowest found, and apart, from runs that aren't among those timed here. Atoms count as bonded within 1.22 times the sum of their covalent radii plus 0.1 Å, and hollows of different stacking aren't told apart.", "search": "The learned potential PET-MAD began 18 scans and 40 guesses with the bonds half made, and refined the lowest, which it also tried at 24 other places. Another learned potential climbed from 32 copies of the lowest tops. DFT tried 3 of the lowest paths, and a lower one may exist. Moves between sites and conformers are taken to be faster than the step. One calculator jumped between all these structures, which is the likely cause of any warning on its trajectory's energy.", "known_errors": ["Against 15 barriers of small molecules on Ru, Rh, Ir and NiAl, derived from measurements (three are those of functionals that match molecular beams, one of them RPBE), the mean absolute error was 0.41 eV (46% of the mean size) in rev-vdW-DF2, 0.50 (55%) in r²SCAN+rVV10, 0.35 (39%) in optB88-vdW and 0.16 (18%) in RPBE. On average rev-vdW-DF2 put the 7 from the gas 0.56 eV (77%) too low, the 5 splittings on the surface 0.29 eV (31%) too low and the 3 recombinations 0.28 eV (22%) too high. In rev-vdW-DF2, 29 differences between them of over 0.2 eV (0.87 on average) were 58% off, and 86% had the right sign. So rev-vdW-DF2 missed our pass mark (0.2 eV and 25%, with differences under 50% off and 85% right in sign). RPBE met it. Trends between faces are barely tested. No measured case had a halogen, a precursor or a large ligand, or was on Mo or a silicide.", "In all 26 whole reactions that were checked against tabulated enthalpies (of metal halides, carbonyls and RuO₄), all four methods put the way from the gaseous precursor to the film too far uphill, by a mean 1.6 to 1.9 eV a molecule (47% to 57% of the mean size). Their spread doesn't show this error, and how it's shared among the steps is unknown.", "A random 162 steps were searched again on PET-MAD alone, about three times as hard and from another seed. In rev-vdW-DF2 its top was over 0.1 eV lower (about 14% of a typical barrier) in 24, and that much higher in 11. Only 10 of the lower ones were converged saddles that lead to the products, and those were at most 0.5 eV lower.", "As a test of the program alone, VASP made r²SCAN+rVV10 single points on the same structures for 1099 steps of smaller fragments without spin. Its barriers differed from our DFT code's by a mean 0.004 eV (0.6% of their mean size), and by at most 0.03."], "outcome": "The top is a saddle that was converged on DFT's forces, with a negative curvature along its mode. DFT relaxations from its two sides gave the structures before and after it. Those could stop at 0.05 eV/Å, so either may be a shelf and no true minimum.", "top_above_the_reactants_eV": {"rev-vdW-DF2": 0.75, "r²SCAN+rVV10": 0.75, "optB88-vdW": 0.84, "RPBE": 1.06, "range": "0.31 eV, 36% of their mean size (0.09 eV without RPBE)"}, "reaction_energy_eV": {"rev-vdW-DF2": -0.7, "r²SCAN+rVV10": -0.9, "optB88-vdW": -0.47, "RPBE": 0.18, "range": "1.08 eV, 192% of their mean size (0.43 eV without RPBE)", "signs": "differ, but only by RPBE's"}, "rates": {"about": "By transition-state theory, at kT/h over the highest in free energy of the top and the two sides, with no tunnelling, diffusion or count of equivalent paths. Where two fragments meet, a constant is per site, and is to be multiplied by both coverages. The adsorbate's atoms vibrate harmonically on a rigid slab, with imaginary modes and those under 50 cm⁻¹ raised to that, which understates the entropy of what is loosely bound.", "°C": [200, 300, 400], "forward": {"rev-vdW-DF2_zero_point_change_to_the_top_eV": -0.16, "rev-vdW-DF2_prefactor_over_the_top_at_300_°C_per_s": "2.1e+12", "log10_rate_constant_per_s": {"rev-vdW-DF2": [6.0, 7.2, 8.0], "r²SCAN+rVV10": [6.0, 7.2, 8.0], "optB88-vdW": [5.0, 6.3, 7.3], "RPBE": [2.7, 4.4, 5.7], "range": [3.3, 2.8, 2.3], "range_without_RPBE": [1.0, 0.9, 0.7]}}, "backward": {"rev-vdW-DF2_zero_point_change_to_the_top_eV": 0.06, "rev-vdW-DF2_prefactor_over_the_top_at_300_°C_per_s": "2.7e+13", "log10_rate_constant_per_s": {"rev-vdW-DF2": [-2.6, 0.2, 2.2], "r²SCAN+rVV10": [-4.8, -1.5, 0.7], "optB88-vdW": [-1.2, 1.4, 3.2], "RPBE": [3.4, 5.2, 6.5], "range": [8.2, 6.7, 5.8], "range_without_RPBE": [3.6, 2.9, 2.5]}}}, "in_rev-vdW-DF2": {"apart": {"Ru(cymene)*": "Ru to 4 Ru", "Ru(cyclo[C(C(CH3)2)CHCHC(CH3)CHCH])*": "Ru to 5 Ru; C to 1 Ru (×5); C to 2 Ru", "H*": "H to 3 Ru"}, "along_the_path": {"before": {"eV_against_the_top_on_the_structures_mesh": -0.75, "parting_C12–H13_Å": 1.13, "bonded": "Ru to 4 Ru"}, "top": {"eV_against_the_top_on_the_structures_mesh": 0.0, "parting_C12–H13_Å": 1.57, "bonded": "Ru to 4 Ru; C to 1 Ru; H to 1 Ru"}, "after": {"eV_against_the_top_on_the_structures_mesh": -0.73, "parting_C12–H13_Å": 2.98, "bonded": "Ru to 4 Ru; C to 1 Ru; H to 2 Ru"}}, "at_the_top": {"bonds_to_the_slab_Å": {"Ru1–Ru(s)": [2.55, 2.55, 2.6, 2.6], "C12–Ru(s)": [2.48], "H13–Ru(s)": [1.69]}, "own_bonds_Å": {"Ru1–C6": 2.26, "C2–C6": 1.5, "Ru1–C7": 2.26, "C6–C7": 1.43, "Ru1–C9": 2.29, "C7–C9": 1.42, "Ru1–C11": 2.32, "C9–C11": 1.43, "C11–C12": 1.5, "C12–C14": 1.53, "C12–C18": 1.54, "Ru1–C22": 2.29, "C11–C22": 1.43, "Ru1–C24": 2.26, "C6–C24": 1.43, "C22–C24": 1.42}, "bader_charge_e": 0.07, "bader_charges_e": {"Ru1": 0.25, "C2": 0.04, "C6": -0.06, "C7": -0.08, "C9": -0.08, "C11": -0.05, "C12": -0.07, "C14": 0.02, "C18": 0.02, "C22": -0.08, "C24": -0.08}, "work_function_eV": {"clean": 5.2, "with_it": 4.18}, "d_band_centre_of_the_bonded_atoms_when_clean_eV": -1.38, "largest_move_of_a_slab_atom_Å": 0.12, "wavenumbers_cm-1": "949i 51 63 67 98 107 145 157 162 182 198 215 240 278 281 308 346 360 373 395 407 427 457 521 539 608 647 660 779 810 834 873 904 909 923 969 976 980 1016 1048 1065 1077 1120 1152 1197 1218 1271 1321 1335 1362 1365 1366 1400 1409 1417 1431 1432 1441 1453 1456 1504 1796 2817 2874 2914 2933 2987 2998 3006 3009 3025 3088 3089 3099 3119", "structure_Å": "Ru1 0.00 0.00 1.59; C2 -1.89 1.51 3.98; H3 -2.84 1.17 3.53; H4 -2.02 1.57 5.07; H5 -1.68 2.52 3.60; C6 -0.77 0.57 3.63; C7 0.58 1.02 3.52; H8 0.80 2.08 3.65; C9 1.63 0.13 3.19; H10 2.63 0.55 3.07; C11 1.40 -1.26 2.94; C12 2.51 -2.21 2.59; H13 2.01 -3.10 1.39; C14 3.90 -1.64 2.84; H15 4.11 -0.70 2.29; H16 4.02 -1.42 3.92; H17 4.68 -2.37 2.56; C18 2.40 -3.53 3.39; H19 3.21 -4.21 3.09; H20 2.50 -3.31 4.47; H21 1.45 -4.06 3.23; C22 0.04 -1.71 3.10; H23 -0.20 -2.76 2.89; C24 -1.01 -0.83 3.43; H25 -2.03 -1.21 3.49; Ru(s) 1.80 0.28 -0.26; Ru(s) 0.05 -1.81 -0.27; Ru(s) -0.19 2.02 0.05; Ru(s) -2.02 -0.17 0.04; Ru(s) 2.67 -2.21 0.11"}}, "notes": ["Whatever has over nine atoms other than H is in a wider cell than the rest. Each energy is taken against its own cell's clean slab."], "doubts": ["Some of these results are doubtful; see the notes after them."], "notes_on_the_results": {"doubts": ["Ru(cyclo[C(C(CH3)2)CHCHC(CH3)CHCH])* has a ring that lies on the slab, and holds its Ru by only one carbon, so it's well on the way to splitting."]}, "run_times": ["a search for a fragment's poses with the learned potential PET-MAD (121 atoms): 1,361 s on 16 vCPUs (Intel Xeon).", "a search for a step's saddles with the learned potential PET-MAD (121 atoms): 916 s on 16 vCPUs (Intel Xeon).", "rev-vdW-DF2 search for a saddle and its ends in our DFT code, with the learned potential PET-MAD choosing the steps (121 atoms): 3,052 s on 16 vCPUs (Intel Xeon).", "rev-vdW-DF2 relaxation of a slab in our DFT code (96 atoms): 107 s on 16 vCPUs (Intel Xeon).", "rev-vdW-DF2 single point on a slab in our DFT code, with a search for lower electronic states, 3 runs (96 to 121 atoms): 45 to 1,514 s each on 16 vCPUs (AMD EPYC, Intel Xeon).", "r²SCAN+rVV10 single point on a slab in our DFT code, with a search for lower electronic states, 2 runs (96 to 121 atoms): 319 to 422 s each on 16 vCPUs (AMD EPYC, Intel Xeon).", "optB88-vdW single point on a slab in our DFT code, with a search for lower electronic states, 2 runs (96 to 121 atoms): 58 to 142 s each on 16 vCPUs (AMD EPYC, Intel Xeon).", "RPBE single point on a slab in our DFT code, with a search for lower electronic states, 2 runs (96 to 121 atoms): 39 to 96 s each on 16 vCPUs (AMD EPYC, Intel Xeon).", "searches for saddles and their ends with a learned potential, and not DFT (121 atoms): 26 s on one shared H100.", "rev-vdW-DF2 force constants of an adsorbate by finite differences in our DFT code, 5 runs (121 atoms): 1,053 to 2,095 s each on 16 vCPUs (AMD EPYC, Intel Xeon)."]}